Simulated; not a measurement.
{"formula": "La3CSb", "space_group": "P6_3/mmc", "property": "optical response and colour of a metal", "method": {"name": "r²SCAN+rVV10", "program": "dft", "known_error": "In our tests on 21 metals, its reflectance near 633 nm missed the measured one by 4 percentage points in the median, but by 19 to 28 in copper, TiN and AuAl₂, and in an earlier test by 38 in VN."}, "notes": ["The spectrum is that of independent particles, without local fields or spin–orbit coupling. The free electrons' damping isn't calculated, but taken as 0.1 eV. The transitions between bands are smeared by 0.1 eV, and their lifetimes, which would smooth peaks and dips, are left out.", "A reflectance is a flat surface's at normal incidence, and the colour is that of its mirror reflection in daylight. They and ε are means over polarisations. The film is free-standing and has that mean ε, and the sunlight is AM1.5G. The sphere is far smaller than the wavelength, and a value for a range is a mean over photon energy.", "These are the figures of the magnetic order that is given, and can change much with that order. The plasma energy and colour can be far off if the moments are false. r²SCAN+rVV10 misplaces the f levels of La, so the transitions from or to them are unreliable.", "The lowest plasmon is taken as the first energy at which ε₁ rises through zero with an ε₂ under 2, or under 5 if that zero is sharp. The strongest peak of energy loss can lie far higher. Over 8 eV ε₁ often grazes zero, so the plasmon can be many eV wide, and another zero could have counted. Its energy hasn't been tested against measurement."], "caution": "The crystal's structure or ground state is in some doubt; see the notes after the results.", "values": {"unscreened_plasma_energy_of_free_electrons_eV": 2.58, "least_unscreened_plasma_energy_over_polarisations_eV": 2.46, "polarisation_of_plasmon_and_onset": "along c", "lowest_plasmon_eV": 11.77, "interband_onset_eV": null, "reflectance_percent": {"450 nm": 41, "550 nm": 39, "633 nm": 37, "650 nm": 37}, "permittivity_at_633_nm": {"ε1": 7.1, "ε2": 10}, "interband_ε2": {"0.5 eV": 34, "0.75 eV": 30, "1 eV": 22, "1.25 eV": 15, "1.5 eV": 9.6, "2 eV": 10, "3 eV": 15, "5 eV": 9.2}, "colour_CIELAB": {"L*": 68, "a*": -1, "b*": -3, "C*": 3}, "sunlight_absorbed_by_an_opaque_piece_percent": 56, "daylight_through_a_10_nm_film_percent": 36, "width_of_hyperbolic_range_eV": 0.0, "absorption_of_a_small_sphere_in_water_um2_per_um3": {"400 to 700 nm": 12, "700 to 1350 nm": 8.3}, "mean_interband_ε2_from_800_to_2500_nm": 22}, "structure": {"cell": {"a": 7.074, "c": 6.229}, "sites": [["La", "6h", 0.8349, 0.6698, 0.25], ["C", "2a", 0, 0, 0], ["Sb", "2c", "1/3", "2/3", 0.25]], "relaxed_in": "r²SCAN+rVV10", "starting_structure": "a calculated one from the Alexandria database"}, "ground_state": {"method": "r²SCAN+rVV10", "program": "dft", "energy_above_hull_meV_per_atom": 0, "magnetic_order": "ferromagnetic", "kind_of_order_is_decided_in_this_method": false}, "notes_on_the_results": {"notes": ["The free electrons' plasma energy is 2.58 eV (2.5 across c and 2.8 along c). The plasmon is given for light polarised along c, where the crystal conducts best. That polarisation's ε₁ first rises through zero at 1.19 eV, but with an ε₂ of 12 that is too damped to count as a plasmon. The lowest zero that is sharp, or has little loss, is the plasmon at 11.77 eV.", "Up to 8 eV, the mean ε₂ of the transitions between bands has a local peak of 16 at 3.1 eV. For light polarised along c, the ε₂ of the transitions between bands is already over 1 at 0.3 eV, the lowest energy that is looked at, so no onset is given. A clear window, in which it stays under 1 just above the plasmon, is looked for only where the plasmon lies under 5 eV.", "Between 0.5 and 5 eV, a small sphere of it in water absorbs with its most prominent peak at 1.40 eV, where its cross-section for each volume is 11 μm² per μm³ and ε is 0.70 + 12i for the polarisation that absorbs most. By 5 eV that cross-section has risen further, to 56. The sphere's plasmon needs ε₁ near −3.5 and a small ε₂.", "From 0.45 eV to 0.94 eV, ε₁ is negative for one polarisation and positive for another, and that is the widest of several such stretches. But to count as hyperbolic it has to be larger in size than ε₂ in both, and no such range is 0.05 eV wide. Within that stretch it comes nearest at 0.63 eV, where ε is 7.5 + 36i across c and −8.9 + 31i along c.", "The remaining notes are on the crystal's structure and ground state.", "The magnetic order is undecided, since a rougher run with opposed spins, which are slight within the atomic spheres, ended near or below parallel spins and wasn't followed up. DFT often gives a metal weak moments that the real one lacks, so this one's may not be real."]}, "run_times": {"this_property": ["r²SCAN+rVV10 single point with independent-particle optics (10 atoms, 392 k-points, 146 empty bands, spin-polarised): 46 min on 16 vCPUs (AMD EPYC)."]}}